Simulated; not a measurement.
{"formula": "HgAl2Se4", "space_group": "I-4", "property": "band gap", "method": {"name": "HSE06, without phonons or spin–orbit coupling, but for the values that name the coupling", "program": "dft", "known_error": "In our tests on 150 semiconductors to which it gave 1 to 4 eV, HSE06 missed the measured gap by 0.3 eV on average, and was up to about 1 eV too narrow in ionic ones."}, "notes": ["The change that spin–orbit coupling makes to the gap is from HSE06 made self-consistent with it.", "In our tests on 16 gaps under 4 eV, HSE06 with the coupling was 0.2 eV narrower than measured on average, and it can be 1 eV narrower in an ionic crystal."], "caution": "The crystal's structure or ground state is in some doubt; see the notes after the results.", "structure": {"cell": {"a": 5.811, "c": 10.819}, "sites": [["Hg", "2a", 0, 0, 0], ["Al", "2b", 0, 0, 0.5], ["Al", "2c", 0, 0.5, 0.25], ["Se", "8g", 0.2279, 0.2307, 0.6377]], "relaxed_in": "r²SCAN", "starting_structure": "a measured one from the Crystallography Open Database"}, "values": {"band_gap_eV": 2.41, "gap_type": "direct", "valence_top_at": "Γ", "conduction_bottom_at": "Γ", "least_direct_gap_eV": 2.41, "band_gap_with_spin_orbit_eV": 2.28, "least_direct_gap_with_spin_orbit_eV": 2.28}, "ground_state": {"method": "r²SCAN", "program": "dft", "energy_above_hull_meV_per_atom": 0, "band_gap_eV": 1.94, "band_gap_with_spin_orbit_eV": 1.82, "magnetic_order": "none"}, "notes_on_the_results": {"notes": ["The remaining notes are on the crystal's structure and ground state.", "Learned potentials relaxed some other structures of this formula and put them higher, and DFT didn't calculate them, so one may still be lower."]}, "run_times": {"this_property": ["HSE06 single point with band energies (7 atoms, 4×4×4 k-mesh, bands at 1 k-point): 18 s on 16 vCPUs (AMD EPYC).", "HSE06 single point (7 atoms, 3×3×3 k-mesh): 8 s on 16 vCPUs (AMD EPYC).", "HSE06+SOC single point (7 atoms, 3×3×3 k-mesh): 24 s on 16 vCPUs (AMD EPYC).", "Together these used 13 vCPU-minutes."]}}